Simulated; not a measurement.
{"formula": "Ti2MnNi2Al5", "space_group": "P4/mbm", "property": "magnetic ground state among collinear orders", "method": {"name": "r²SCAN", "program": "dft", "known_error": "On metals of V to Ni other than oxides and halides in our tests, it told rightly whether a magnet has a net moment or is an antiferromagnet in 82 of 96, made strong magnets' net moments 14% too large on average, and gave moments to 13 of 22 that have no magnetic order. Its competing phases and elements may have used any of our builds. Put on one zero, their energies agreed within 0.13 meV per atom in nine of ten, but about one magnetic run in fifty ended in another state."}, "notes": ["The moments are spins alone, and a site's is that within a sphere whose radius is about 0.4 of its atom's shortest bond.", "Plain r²SCAN's moments in the antiferromagnetic metals that we tested were about right where the measured ones are large, but 1 to 2 μB too high where those are about 2 μB or less. Plain r²SCAN also gives moments, small or large, to many metals that have no magnetic order."], "caution": "Some of these results are doubtful; see the notes after them.", "values": {"magnetic_order": "antiferromagnetic", "kind_of_order_is_decided_in_this_method": false, "net_moment_μB_per_formula_unit": 0.0, "site_moments_μB": {"Mn": [3.44, -3.44]}, "list_of_orders": [{"order": "parallel spins", "energy_meV_per_magnetic_atom": 0}, {"order": "the ground state's order (spins opposed in none of the Mn–Mn pairs at 3.83 Å and all at 6.13 Å)", "energy_meV_per_magnetic_atom": 3.1}, {"order": "spins opposed in all of the Mn–Mn pairs at 3.83 Å and none at 6.13 Å", "energy_meV_per_magnetic_atom": 4.9}, {"order": "spins opposed in none of the Mn–Mn pairs at 3.83 Å and half at 6.13 Å", "energy_meV_per_magnetic_atom": 18.0}]}, "structure": {"cell": {"a": 8.658, "c": 3.829}, "sites": [["Ti", "4g", 0.1795, 0.6795, 0], ["Mn", "2a", 0, 0, 0], ["Ni", "4g", 0.3829, 0.8829, 0], ["Al", "2c", 0, 0.5, 0.5], ["Al", "8j", 0.0647, 0.2081, 0.5]], "relaxed_in": "r²SCAN", "starting_structure": "a calculated one from the Alexandria database"}, "ground_state": {"method": "r²SCAN", "program": "dft", "energy_above_hull_meV_per_atom": 76}, "notes_on_the_results": {"notes": ["By their coarse meshes of k-points, the list's energies can be several meV off.", "The magnetic order is undecided, since the lowest states are too close to rank with confidence. One of them has a net moment of 3.6 μB per formula unit, and the values are for another. Spins are parallel out to 3.83 Å, and opposed in all of the Mn–Mn pairs at 6.12 Å and in all at 7.22 Å. The spins form alternating (100) layers, 4.3 Å apart.", "This is the lowest state found from seven collinear starts. The list's distances and energies, per Mn, are from rougher runs with fewer k-points, on the structure relaxed from parallel spins. With the two compared states relaxed and with the full k-points, this state lies 2.4 meV per Mn below parallel spins. The list leaves out further states, from +18.9 up."]}}